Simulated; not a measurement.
{"formula": "Sc5Mg4Al", "space_group": "P4/mmm", "property": "orbital make-up of the electronic states", "method": {"name": "r²SCAN, with Löwdin's projections of the states", "program": "our DFT code", "known_error": "In our tests on 61 crystals, our DFT code and VASP agreed within 0.05 eV on a centre and 1 point on a share nine times in ten, but another choice of orbitals often changes a share by 10 to 60% of itself, and typically moves a centre by 0.1 eV, or by 0.3 for an early metal's d and 0.7 for a metal's p."}, "notes": ["Our DFT code projects the states on free atoms' orbitals, made orthogonal by Löwdin's method, and our own script averages over energy, so counts and shares are approximate.", "A shell's centre is the mean energy of the middle 80% of its filled states, over all its element's atoms, and its marks are the means around their 10% and 90% points. Its count includes its share of the bonds, so a formally empty shell has one too.", "Energies are from the Fermi level, and states are counted down to −17 eV. A shell may have gaps between its marks, so its centre is a mean and needn't be a level. Weight in a distant band can pull a mark far out, and the centre too.", "Densities of states are of both spins, and are converged to about 5%, except beside narrow peaks and in dips. Those at the Fermi level are averaged over about 0.1 eV, so beside a steep edge they take in its tail.", "The rest of the states lies in shells that aren't named, such as most elements' outer s, or in no orbital, as between the atoms. Most metals' empty p shells aren't projected on, so their neighbours' counts and shares take in part of that weight.", "The d shell of Sc is wide enough to take in part of the neighbours' states, so its weight in the filled states and at the Fermi level can be too high."], "caution": "The crystal's structure or ground state is in some doubt; see the notes after the results.", "values": {"filled_shells": {"Sc 3d": {"electrons_per_atom": 2.1, "centre_eV": -1.02, "lower_mark_eV": -2.9, "upper_mark_eV": -0.1}, "Al 3p": {"electrons_per_atom": 2.7, "centre_eV": -2.25, "lower_mark_eV": -4.9, "upper_mark_eV": -0.7}}, "states_at_the_fermi_level_per_eV_per_atom": 0.8, "mean_states_per_eV_per_atom_in_ranges_from_the_fermi_level": {"−1.5 to 0 eV": 0.79, "−0.3 to 0 eV": 0.99, "0 to 0.3 eV": 0.74, "0 to 1.5 eV": 0.92}, "shares_at_the_fermi_level_percent": {"Sc 3d": 75, "Al 3p": 3, "the rest": 22}, "states_at_the_fermi_level_per_eV_per_atom_of_its_element": {"Sc 3d": 1.19, "Al 3p": 0.22}}, "structure": {"cell": {"a": 3.522, "c": 18.05}, "sites": [["Sc", "1a", 0, 0, 0], ["Sc", "2g", 0, 0, 0.2059], ["Sc", "2g", 0, 0, 0.4099], ["Mg", "2h", 0.5, 0.5, 0.103], ["Mg", "2h", 0.5, 0.5, 0.3075], ["Al", "1d", 0.5, 0.5, 0.5]], "relaxed_in": "r²SCAN", "starting_structure": "a calculated one from the Alexandria database"}, "ground_state": {"method": "r²SCAN", "program": "our DFT code", "energy_above_hull_meV_per_atom": 12, "magnetic_order": "ferrimagnetic", "kind_of_order_is_decided_in_this_method": false}, "notes_on_the_results": {"notes": ["Within 1.5 eV of the Fermi level the density of states, per eV and atom and averaged over about 0.1 eV, is highest (1.26) at +1.10 eV. Within 1.5 eV of the Fermi level it is lowest (0.48) at the lower end of that range.", "The remaining notes are on the crystal's structure and ground state.", "The magnetic order is undecided, since the lowest states are too close to rank with confidence. DFT often gives a metal weak moments that the real one lacks, so this one's may not be real."]}, "run_times": {"this_property": ["Our DFT code, r²SCAN single point with density of states (10 atoms, 300 k-points, 1,444-point k-mesh for the density of states, spin-polarised): 36 s on 16 vCPUs (AMD EPYC)."]}}